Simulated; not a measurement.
{"formula": "La6N5F", "space_group": "C2/m", "property": "Bader charges", "method": {"name": "r²SCAN, with Bader's analysis of the density", "program": "our DFT code", "known_error": "In our tests on over 100 crystals, our DFT code's and VASP's mean charges of an element differed by 0.01 e in the median, and by about 0.3 e at most, in perchlorates, where our DFT code's match a calculation with all the electrons."}, "notes": ["A Bader charge is not an oxidation state: in a salt it's usually smaller, and in an alloy it also counts how the atoms share the space.", "Our own script averages the atoms' charges, and gives any maximum of the density on a bond between two like atoms of a non-metal or metalloid to those atoms.", "Electrons between the atoms, as in an electride, count as an atom's unless the density has a maximum there."], "values": {"mean_charges_e": {"La": 1.69, "N": -1.85, "F": -0.89}, "mean_basin_volumes_Å3": {"La": 20.8, "N": 16.7, "F": 13.3}}, "structure": {"cell": {"a": 6.476, "b": 11.224, "c": 6.467, "beta": 109.64}, "sites": [["La", "4i", 0.2377, 0, 0.7607], ["La", "8j", 0.2418, 0.1737, 0.2456], ["N", "2a", 0, 0, 0], ["N", "4g", 0, 0.3276, 0], ["N", "4h", 0, 0.1648, 0.5], ["F", "2d", 0, 0.5, 0.5]], "relaxed_in": "r²SCAN", "starting_structure": "a calculated one from the Alexandria database"}, "ground_state": {"method": "r²SCAN", "program": "our DFT code", "energy_above_hull_meV_per_atom": 0, "magnetic_order": "none"}, "run_times": {"this_property": ["Our DFT code, r²SCAN single point with Bader charges (12 atoms, 8×8×8 k-mesh): 18 s on 16 vCPUs (AMD EPYC)."]}}